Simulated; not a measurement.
{"formula": "KAgCd2Br6", "space_group": "C2/c", "property": "orbital make-up of the electronic states", "method": {"name": "r²SCAN+rVV10, with Löwdin's projections of the states", "program": "our DFT code", "known_error": "In our tests on 61 crystals, our DFT code and VASP agreed within 0.05 eV on a centre and 1 point on a share nine times in ten, but another choice of orbitals often changes a share by 10 to 60% of itself, and typically moves a centre by 0.1 eV, or by 0.3 for an early metal's d and 0.7 for a metal's p."}, "notes": ["Our DFT code projects the states on free atoms' orbitals, made orthogonal by Löwdin's method, and our own script averages over energy, so counts and shares are approximate.", "A shell's centre is the mean energy of the middle 80% of its filled states, over all its element's atoms, and its marks are the means around their 10% and 90% points. Its count includes its share of the bonds, so a formally empty shell has one too.", "In our tests against measurement (in arXiv:1505.05245 and arXiv:2007.11150), r²SCAN put the d states of Zn and Cd 1.6 to 3.2 eV too high.", "Energies are from the valence-band top, and states are counted down to −12 eV, or −17 for K 3p, Cd 4d and Br 4p. A shell may have gaps between its marks, so its centre is a mean and needn't be a level. Weight in a distant band can pull a mark far out, and the centre too.", "The shares of the highest filled and the lowest empty state are means over any states that are degenerate with them. Those within 0.3 eV can differ, since a flatter band nearby can outweigh that state.", "These states are calculated without spin–orbit coupling, which would split Br 4p.", "The remaining notes are on the crystal's structure and ground state.", "r²SCAN+rVV10 puts Cu's and Ag's filled d levels too high, so such a compound's gap is typically 1 to 2 eV too narrow, and can close."], "caution": "Some of these results are doubtful; see the notes after them.", "structure": {"cell": {"a": 14.432, "b": 12.356, "c": 7.815, "beta": 109.88}, "sites": [["K", "4e", 0, 0.1434, 0.25], ["Ag", "4e", 0, 0.7832, 0.25], ["Cd", "8f", 0.1883, 0.4338, 0.2253], ["Br", "8f", 0.1213, 0.0599, 0.6511], ["Br", "8f", 0.1164, 0.4066, 0.4952], ["Br", "8f", 0.1389, 0.2494, 0.0591]], "relaxed_in": "r²SCAN+rVV10", "starting_structure": "a calculated one from the Alexandria database"}, "values": {"filled_shells": {"K 3p": {"electrons_per_atom": 6.0, "centre_eV": -12.23, "lower_mark_eV": -12.3, "upper_mark_eV": -12.2}, "Ag 4d": {"electrons_per_atom": 9.9, "centre_eV": -1.95, "lower_mark_eV": -3.0, "upper_mark_eV": -0.5}, "Cd 4d": {"electrons_per_atom": 10.0, "centre_eV": -7.74, "lower_mark_eV": -7.9, "upper_mark_eV": -7.5}, "Br 4p": {"electrons_per_atom": 5.6, "centre_eV": -1.92, "lower_mark_eV": -3.6, "upper_mark_eV": -0.7}}, "shares_within_0.3_eV_of_the_valence_band_top_percent": {"Br 4p": 58, "Ag 4d": 36, "Cd 4d": 1, "the rest": 5}, "shares_within_0.3_eV_of_the_conduction_band_bottom_percent": {"Br 4p": 17, "the rest": 82}, "shares_of_the_highest_filled_state_percent": {"Br 4p": 63, "Ag 4d": 32, "Cd 4d": 1, "the rest": 4}, "shares_of_the_lowest_empty_state_percent": {"Br 4p": 14, "Ag 4d": 1, "the rest": 86}}, "ground_state": {"method": "r²SCAN+rVV10", "program": "our DFT code", "energy_above_hull_meV_per_atom": 93, "magnetic_order": "none"}, "notes_on_the_results": {"notes": ["The highest energy at which K 3p holds most of the states is −12.18 eV, and the next band begins 4.25 eV above that.", "The rest of the states lies in shells that aren't named, such as most elements' outer s, or in no orbital, as between the atoms. At the conduction-band bottom it is so large that the named shells are a poor description. Most metals' empty p shells aren't projected on, so their neighbours' counts and shares take in part of that weight."]}, "run_times": {"this_property": ["Our DFT code, r²SCAN+rVV10 single point with density of states (20 atoms, 36 k-points, 288-point k-mesh for the density of states): 62 s on 16 vCPUs (Intel Xeon)."]}}